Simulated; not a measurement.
{"formula": "Ca2Pt6AlB", "space_group": "R-3m", "property": "relaxed structure and formation energy", "method": {"name": "r²SCAN", "program": "our DFT code", "known_error": "On alloys and other crystals with few anions or none in our tests, it missed measured formation enthalpies by 0.05 eV per atom and volumes by 1.5% on average. Its competing phases and elements may have used any of our builds. Put on one zero, their energies agreed within 0.13 meV per atom in nine of ten, but about one magnetic run in fifty ended in another state."}, "notes": ["A learned potential took the relaxation's first steps, and DFT finished it. No distortion of lower symmetry was looked for, except any that an order of spins or orbitals brings, so the crystal may be unstable against one.", "The values with spin–orbit coupling rest on a further run, with no atom moved. All the others leave it out. In our tests on six compounds, our DFT code and VASP differed by 0.01 eV per atom on average in the coupling's effect on the formation energy.", "The hull is built from a list of measured and predicted phases of these elements, in the same method. Most of those were relaxed by a learned potential and then loosely by DFT, which in a few left the potential's cell as it was.", "In our tests the cohesive energies of 22 transition metals missed by 0.4 eV per atom on average, and a compound carries its elements' errors in proportion.", "The states at the Fermi level are averaged over about 0.1 eV.", "Our list of phases has no other structure of this formula, so none was compared."], "structure": {"cell": {"a": 5.638, "c": 19.224}, "sites": [["Ca", "6c", 0, 0, 0.2898], ["Pt", "18h", 0.1593, 0.8407, 0.103], ["Al", "3a", 0, 0, 0], ["B", "3b", 0, 0, 0.5]], "relaxed_in": "r²SCAN", "before_relaxation": {"source": "a calculated one from the Alexandria database", "space_group": "R-3m", "cell": {"a": 5.694, "c": 19.319}, "sites": [["Ca", "6c", 0, 0, 0.289], ["Pt", "18h", 0.1593, 0.8407, 0.103], ["Al", "3a", 0, 0, 0], ["B", "3b", 0, 0, 0.5]]}}, "values": {"formation_energy_eV_per_atom": -0.866, "energy_above_hull_meV_per_atom": 91, "cohesive_energy_eV_per_atom": 5.67, "band_gap_eV": 0.0, "states_at_fermi_level_per_eV_per_atom": 0.38, "unenhanced_sommerfeld_coefficient_mJ_per_K2_per_mol_of_atoms": 0.9, "density_g_per_cm3": 12.13, "volume_Å3_per_atom": 17.64, "magnetic_order": "none", "formation_energy_with_spin_orbit_eV_per_atom": -0.828, "band_gap_with_spin_orbit_eV": 0.0, "states_at_fermi_level_with_spin_orbit_per_eV_per_atom": 0.4, "dimensions_of_bonding": 3, "is_polar": false, "nearest_neighbours_Å": {"Pt–B": 2.09, "Pt–Al": 2.52, "Ca–Pt": 3.04}, "neighbours": {"Ca": "9 Pt (6 at 3.04 and 3 at 3.29 Å), 3 Al at 3.36 Å and 3 Ca at 3.66 Å", "Pt": "1 B at 2.09 Å, 1 Al at 2.52 Å, 6 Pt (2 at 2.69, 2 at 2.94 and 2 at 2.98 Å) and 3 Ca (2 at 3.04 and 1 at 3.29 Å)", "Al": "6 Pt at 2.52 Å and 6 Ca at 3.36 Å [icosahedron]", "B": "6 Pt at 2.09 Å [BPt₆ octahedron]"}, "lowest_mixture_of_other_formulas": [{"formula": "Ca3Pt7B2", "space_group": "R-3m", "share_of_atoms": 0.6, "formation_energy_eV_per_atom": -0.917, "structure_is_by_analogy": true}, {"formula": "CaPt6Al3", "space_group": "R-3c", "share_of_atoms": 0.25, "formation_energy_eV_per_atom": -1.05, "structure_is_by_analogy": true}, {"formula": "Pt2Al", "space_group": "Pmma", "share_of_atoms": 0.075, "formation_energy_eV_per_atom": -0.906, "structure_is_from": "the Materials Project"}, {"formula": "CaPt2", "space_group": "Fd-3m", "share_of_atoms": 0.075, "formation_energy_eV_per_atom": -1.024, "structure_is_from": "the Materials Project"}], "energy_above_that_mixture_meV_per_atom": 91}, "notes_on_the_results": {"notes": ["The formation energy is relative to fcc Ca, fcc Pt, fcc Al and α-rhombohedral B.", "No lower state came from starting with parallel spins."]}, "run_times": {"relaxation_and_ground_state": ["The learned potential PET-MAD, first guess at the structure, which DFT may not use (10 atoms): 9 s on 4 vCPUs (AMD EPYC).", "Our DFT code, r²SCAN single point, 5 runs (10 atoms): from 10 s (196 k-points, light settings) to 28 s (675 k-points) on 4 vCPUs (Intel Xeon), summing to 86 s.", "Our DFT code, r²SCAN relaxation, 2 runs (10 atoms): 6 s (245 k-points, 6 steps) and 11 s (675 k-points, 4 steps) on 16 vCPUs (AMD EPYC).", "Our DFT code, r²SCAN single point with band energies (10 atoms, 245 k-points, bands at 165 k-points): 8 s on 16 vCPUs (AMD EPYC).", "Our DFT code, r²SCAN single point with density of states (10 atoms, 100 k-points, 800-point k-mesh for the density of states): 20 s on 4 vCPUs (Intel Xeon).", "Our DFT code, r²SCAN+SOC single point with density of states (10 atoms, 100 k-points, 800-point k-mesh for the density of states): 34 s on 16 vCPUs (Intel Xeon).", "Together these used 23 vCPU-minutes."]}}